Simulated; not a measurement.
{"material": "ZrO2, as a (011) film at +3% biaxial strain", "series": ["ZrO2, in a cell of 32 formula units, as a film at +3% strain: the film's plane changes", "Fluorite oxides, in a cell of 32 formula units, as a (011) film at +3% strain: the host changes", "ZrO2, in a cell of 32 formula units, as a (011) film: the strain changes"], "method": "Plane-wave PAW DFT in our DFT code, with static nuclei, in a neutral periodic cell of 32 formula units, Zr32O64. Structures were searched with the learned potential PET-MAD, which also proposed the steps, and relaxed on r²SCAN+rVV10's forces at the k-point (¼, ¼, ¼). Values in r²SCAN, PBEsol and LDA are each relaxed again in that functional, on its own lattice, and HSE06's are single points on the r²SCAN+rVV10 structures. Energies, gaps and charges are taken on four k-points that include Γ, after a search for lower electronic states, which also tries spin in the main method, and in the others if the gap is narrow. A gap is between the last filled and the first empty level there, a defect's included. The smooth cutoff is centred at 570 eV, or 510 eV in HSE06. The film is a bulk cell with no surfaces, whose plane is held at this strain from the same composition's stress-free polar phase (positive is tensile). It can stretch and shear out of that plane. The polar phase's long axis is a, its polar and spacer layers alternate along b, and its polar axis is c. Space groups are those of the pure oxides. Each phase was tested for a plateau by relaxing its atoms further, towards 0.001 eV/Å, and then its cell if they moved, and any fall of over 0.5 meV per formula unit was kept. Coordinations are Hoppe's effective ones, with their weighted bond lengths. Each rival phase is clamped to the same plane, in the lowest of the orientations that fit it best. The polar phase has the film's named orientation, and is listed again in its own lowest one, which is the fair match for its rivals. Lattices are in the first one's axes. The other methods keep the main one's orientations, which needn't be their lowest, as the functionals differ in how far they favour a denser one. A phase that wasn't found may last in an orientation that fits less well. Two cells' levels are lined up by the mean electrostatic potential at their O atoms. There is no vibrational, surface or interface energy.", "known_errors": ["The checks against measurements give mean differences, for r²SCAN+rVV10 unless another method is named. Our marks were set beforehand. A value's is in brackets, and changes between compositions or stresses have to be within 50% of their size, with 80% going the right way.", "The polar phase's lattice constants, against measured ones of HfO2 with Ce, Y or Zr and of ZrO2: 0.6% off on 16 values (mark 1%). This met our marks.", "The HSE06 gap, against a film of Hf0.5Zr0.5O2: 6% too high on 1 value (mark 10%). This met our marks.", "The tetragonal phase's energy over the monoclinic's at 0 K, against the heats of that change in hot HfO2 and ZrO2: 28% too high on 2 values (mark 30%); the change is 98% off. This missed our marks.", "Whether the dopants with which one lab found a high remanent polarisation (Y, La, Sr, Ba, Nd, Sm and Er) favour polar over monoclinic HfO2, at 6.25%, more than those with a low one (Al, Ga, In, Mg, Co and Ni): 42 of 42 pairs go the right way. This met our marks. The order within either group wasn't tested.", "Which way HfO2's phases move with more Y, Sr, Ba, Mg or Ce, against experiment: 5 of 6 go the right way. This met our marks. The wrong one is Mg's.", "Other dopants weren't checked, nor the effects of vacancies or strain.", "VASP's r²SCAN+rVV10 differs by 6% on 23 energies (of 36 meV per formula unit on average).", "In undoped crystals, on 33 energies (of 47 meV per formula unit on average), the differences from the RPA are 6% for r²SCAN+rVV10, 33% for r²SCAN, 13% for PBEsol, 35% for LDA and 50% for HSE06.", "A doped cell's stress-free phases are searched twice, the second time harder. So a lower form may remain.", "Another quasi-random arrangement of the dopants changed 84 energies between phases by 24% on average, and 28 meV per formula unit at most."], "doubts": ["Some of these results are doubtful; see the notes after them."], "energy_over_the_polar_phase_meV_per_formula_unit": {"monoclinic (P2₁/c)": {"r²SCAN+rVV10": -19.5, "r²SCAN": -14.6, "PBEsol": -26.7, "LDA": -29.6, "HSE06": -12.6, "methods_agree_on_the_sign": "yes"}, "antipolar orthorhombic (Pbca)": {"r²SCAN+rVV10": 8.6, "r²SCAN": 17.7, "PBEsol": 7.9, "LDA": 1.2, "HSE06": 23.2, "methods_agree_on_the_sign": "too close to tell"}, "tetragonal (P4₂/nmc)": {"r²SCAN+rVV10": 30.3, "PBEsol": 30.2, "LDA": 32.9, "HSE06": 30.9, "methods_agree_on_the_sign": "yes among these, but there is no value in r²SCAN"}, "best-oriented polar": {"r²SCAN+rVV10": 0.0, "r²SCAN": 0.0, "PBEsol": 0.0, "LDA": 0.0, "HSE06": 0.0, "methods_agree_on_the_sign": "too close to tell"}}, "lowest_of_these": {"r²SCAN+rVV10": "monoclinic", "r²SCAN": "monoclinic", "PBEsol": "monoclinic", "LDA": "monoclinic", "HSE06": "monoclinic"}, "changes": {"from": "ZrO2, as a (011) film at 0% biaxial strain", "the monoclinic (P2₁/c) phase's energy over that of the polar phase in the film's named orientation, in meV per formula unit": {"r²SCAN+rVV10": -84.8, "r²SCAN": -64.0, "PBEsol": -78.2, "LDA": -100.9, "HSE06": -52.5, "methods_agree_on_the_sign": "yes"}, "the antipolar orthorhombic (Pbca) phase's energy over that of the polar phase in the film's named orientation, in meV per formula unit": {"r²SCAN+rVV10": 22.0, "r²SCAN": 27.0, "PBEsol": 18.7, "LDA": 14.1, "HSE06": 29.7, "methods_agree_on_the_sign": "yes"}, "the tetragonal (P4₂/nmc) phase's energy over that of the polar phase in the film's named orientation, in meV per formula unit": {"r²SCAN+rVV10": -1.8, "PBEsol": -2.5, "LDA": 10.2, "HSE06": -6.0, "methods_agree_on_the_sign": "no among these, but there is no value in r²SCAN"}, "the best-oriented polar phase's energy over that of the polar phase in the film's named orientation, in meV per formula unit": {"r²SCAN+rVV10": 0.0, "r²SCAN": 0.0, "PBEsol": 0.0, "LDA": 0.0, "HSE06": 0.0, "methods_agree_on_the_sign": "too close to tell"}, "the polar phase's gap, in eV": {"r²SCAN+rVV10": -0.03, "r²SCAN": 0.03, "PBEsol": -0.03, "LDA": -0.1, "HSE06": -0.03, "methods_agree_on_the_sign": "too close to tell"}, "the polar phase's last filled and first empty levels, in eV": {"HSE06": [-0.06, -0.09]}}, "phases": {"polar orthorhombic (Pca2₁)": {"search": "PET-MAD relaxed 1 start, of which 1 kept this phase, and r²SCAN+rVV10 refined 1.", "r²SCAN+rVV10": {"a_b_c_A": [5.429, 5.074, 5.114], "angles_deg": [93.0, 90.0, 90.0], "volume_per_cation_site_A3": 35.18, "by_element": {"Zr": {"coordination": 6.4, "bond_A": 2.154, "bader_charge_e": 2.69}, "O": {"coordination": 3.3, "bond_A": 2.154, "bader_charge_e": -1.34}}, "mean_anion_shifts_from_fluorite_A": {"tetragonal_along_a": 0.391, "polar_along_c": 0.248, "antipolar_along_c": 0.259}, "mean_stress_in_the_plane_GPa": 9.0}, "r²SCAN": {"a_b_c_A": [5.445, 5.088, 5.131], "angles_deg": [92.9, 90.0, 90.0]}, "PBEsol": {"a_b_c_A": [5.415, 5.062, 5.099], "angles_deg": [93.0, 90.0, 90.0]}, "LDA": {"a_b_c_A": [5.37, 5.023, 5.057], "angles_deg": [93.1, 90.0, 90.0]}, "gap_eV": {"r²SCAN+rVV10": 4.37, "r²SCAN": 4.43, "PBEsol": 3.84, "LDA": 3.8, "HSE06": 5.49}}, "monoclinic (P2₁/c)": {"search": "PET-MAD relaxed 2 starts, of which 2 kept this phase, and r²SCAN+rVV10 refined 2.", "r²SCAN+rVV10": {"a_b_c_A": [5.429, 4.936, 5.075], "angles_deg": [95.1, 90.0, 90.0], "volume_per_cation_site_A3": 33.86, "by_element": {"Zr": {"coordination": 6.7, "bond_A": 2.146, "bader_charge_e": 2.68}, "O": {"coordination": 3.4, "bond_A": 2.143, "bader_charge_e": -1.34}}, "mean_stress_in_the_plane_GPa": 0.1}, "r²SCAN": {"a_b_c_A": [5.445, 4.943, 5.095], "angles_deg": [95.1, 90.0, 90.0]}, "PBEsol": {"a_b_c_A": [5.415, 4.92, 5.066], "angles_deg": [95.1, 90.0, 90.0]}, "LDA": {"a_b_c_A": [5.37, 4.892, 5.018], "angles_deg": [95.2, 90.0, 90.0]}, "gap_eV": {"r²SCAN+rVV10": 4.33, "r²SCAN": 4.29, "PBEsol": 3.75, "LDA": 3.78, "HSE06": 5.42}, "last_filled_and_first_empty_levels'_shifts_from_the_polar_phase_eV": {"HSE06": [-0.09, -0.16]}}, "antipolar orthorhombic (Pbca)": {"search": "PET-MAD relaxed 2 starts, of which 2 kept this phase, and r²SCAN+rVV10 refined 2.", "r²SCAN+rVV10": {"a_b_c_A": [5.429, 5.038, 5.114], "angles_deg": [93.4, 90.0, 90.0], "volume_per_cation_site_A3": 34.91, "by_element": {"Zr": {"coordination": 6.8, "bond_A": 2.172, "bader_charge_e": 2.69}, "O": {"coordination": 3.4, "bond_A": 2.17, "bader_charge_e": -1.34}}, "mean_stress_in_the_plane_GPa": 11.9}, "r²SCAN": {"a_b_c_A": [5.445, 5.05, 5.127], "angles_deg": [93.4, 90.0, 90.0]}, "PBEsol": {"a_b_c_A": [5.415, 5.027, 5.1], "angles_deg": [93.4, 90.0, 90.0]}, "LDA": {"a_b_c_A": [5.37, 4.993, 5.059], "angles_deg": [93.4, 90.0, 90.0]}, "gap_eV": {"r²SCAN+rVV10": 4.18, "r²SCAN": 4.17, "PBEsol": 3.64, "LDA": 3.67, "HSE06": 5.27}, "last_filled_and_first_empty_levels'_shifts_from_the_polar_phase_eV": {"HSE06": [-0.04, -0.25]}}, "tetragonal (P4₂/nmc)": {"search": "PET-MAD relaxed 1 start, of which 1 kept this phase, and r²SCAN+rVV10 refined 1.", "r²SCAN+rVV10": {"a_b_c_A": [5.429, 5.083, 5.083], "angles_deg": [93.2, 90.0, 90.0], "volume_per_cation_site_A3": 35.01, "by_element": {"Zr": {"coordination": 5.9, "bond_A": 2.129, "bader_charge_e": 2.69}, "O": {"coordination": 3.0, "bond_A": 2.13, "bader_charge_e": -1.34}}, "mean_stress_in_the_plane_GPa": 6.2}, "PBEsol": {"a_b_c_A": [5.415, 5.068, 5.068], "angles_deg": [93.3, 90.0, 90.0]}, "LDA": {"a_b_c_A": [5.37, 5.028, 5.029], "angles_deg": [93.4, 90.0, 90.0]}, "gap_eV": {"r²SCAN+rVV10": 4.35, "PBEsol": 3.76, "LDA": 3.7, "HSE06": 5.44}, "last_filled_and_first_empty_levels'_shifts_from_the_polar_phase_eV": {"HSE06": [-0.01, -0.05]}}, "best-oriented polar": {"search": "PET-MAD relaxed 2 starts, of which 2 kept this phase, and r²SCAN+rVV10 refined 2.", "r²SCAN+rVV10": {"a_b_c_A": [5.429, 5.074, 5.114], "angles_deg": [93.0, 90.0, 90.0], "volume_per_cation_site_A3": 35.18, "by_element": {"Zr": {"coordination": 6.4, "bond_A": 2.154, "bader_charge_e": 2.69}, "O": {"coordination": 3.3, "bond_A": 2.154, "bader_charge_e": -1.34}}, "mean_stress_in_the_plane_GPa": 9.0}, "r²SCAN": {"a_b_c_A": [5.445, 5.088, 5.131], "angles_deg": [92.9, 90.0, 90.0]}, "PBEsol": {"a_b_c_A": [5.415, 5.062, 5.099], "angles_deg": [93.0, 90.0, 90.0]}, "LDA": {"a_b_c_A": [5.37, 5.023, 5.057], "angles_deg": [93.1, 90.0, 90.0]}, "gap_eV": {"r²SCAN+rVV10": 4.37, "r²SCAN": 4.43, "PBEsol": 3.84, "LDA": 3.8, "HSE06": 5.49}, "last_filled_and_first_empty_levels'_shifts_from_the_polar_phase_eV": {"HSE06": [0.0, 0.0]}}, "non-polar orthorhombic (Pbcn)": {"not_found": "It wasn't found without stress, so it wasn't tried as a film."}}, "r²SCAN+rVV10_structure_of_the_polar_phase": {"cell_A": [[10.858, 0.0, 0.0], [-0.001, 10.146, -0.246], [-0.001, -0.28, 10.225]], "fractional_positions": {"Zr": "0.0171 0.0074 0.9993; 0.0171 0.0074 0.4993; 0.9858 0.2427 0.2507; 0.9858 0.2426 0.7507; 0.0171 0.5074 0.9993; 0.0171 0.5074 0.4993; 0.9858 0.7427 0.2507; 0.9858 0.7427 0.7507; 0.2328 0.0073 0.2493; 0.2328 0.0073 0.7493; 0.2642 0.2427 0.0007; 0.2642 0.2427 0.5007; 0.2328 0.5073 0.2493; 0.2328 0.5073 0.7493; 0.2642 0.7427 0.0007; 0.2642 0.7427 0.5007; 0.5171 0.0074 0.9993; 0.5171 0.0074 0.4993; 0.4858 0.2427 0.2507; 0.4858 0.2427 0.7507; 0.5171 0.5074 0.9993; 0.5171 0.5074 0.4993; 0.4858 0.7427 0.2507; 0.4858 0.7427 0.7507; 0.7328 0.0073 0.2493; 0.7328 0.0073 0.7493; 0.7642 0.2427 0.0007; 0.7642 0.2427 0.5007; 0.7328 0.5073 0.2493; 0.7328 0.5073 0.7493; 0.7642 0.7427 0.0007; 0.7642 0.7427 0.5007", "O": "0.1415 0.1388 0.1248; 0.1085 0.1388 0.3748; 0.1415 0.1388 0.6248; 0.1085 0.1388 0.8748; 0.0682 0.4033 0.1729; 0.1817 0.4033 0.4230; 0.0682 0.4033 0.6729; 0.1817 0.4033 0.9230; 0.1415 0.6388 0.1248; 0.1085 0.6388 0.3748; 0.1415 0.6388 0.6248; 0.1085 0.6388 0.8748; 0.0682 0.9033 0.1729; 0.1817 0.9033 0.4230; 0.0682 0.9033 0.6729; 0.1817 0.9033 0.9230; 0.3909 0.1083 0.1230; 0.3591 0.1083 0.3730; 0.3910 0.1083 0.6230; 0.3591 0.1083 0.8730; 0.3201 0.3433 0.1762; 0.4300 0.3433 0.4261; 0.3200 0.3433 0.6762; 0.4300 0.3433 0.9261; 0.3910 0.6083 0.1230; 0.3591 0.6083 0.3730; 0.3910 0.6083 0.6230; 0.3591 0.6083 0.8730; 0.3201 0.8433 0.1762; 0.4300 0.8433 0.4261; 0.3200 0.8433 0.6762; 0.4300 0.8433 0.9261; 0.6415 0.1388 0.1248; 0.6085 0.1388 0.3748; 0.6415 0.1388 0.6248; 0.6085 0.1388 0.8748; 0.5682 0.4033 0.1729; 0.6817 0.4033 0.4230; 0.5682 0.4033 0.6729; 0.6817 0.4033 0.9230; 0.6415 0.6388 0.1248; 0.6085 0.6388 0.3748; 0.6415 0.6388 0.6248; 0.6085 0.6388 0.8748; 0.5682 0.9033 0.1729; 0.6817 0.9033 0.4230; 0.5682 0.9033 0.6729; 0.6817 0.9033 0.9230; 0.8909 0.1083 0.1230; 0.8591 0.1083 0.3730; 0.8909 0.1083 0.6230; 0.8591 0.1083 0.8730; 0.8200 0.3433 0.1762; 0.9300 0.3433 0.4261; 0.8201 0.3433 0.6761; 0.9300 0.3433 0.9261; 0.8909 0.6083 0.1230; 0.8591 0.6083 0.3730; 0.8909 0.6083 0.6230; 0.8591 0.6083 0.8730; 0.8200 0.8433 0.1762; 0.9300 0.8433 0.4261; 0.8200 0.8433 0.6762; 0.9300 0.8433 0.9261"}}, "notes_on_the_results": {"doubts": ["The cell that is listed as tetragonal is so only on average. It has distorted with the cell's own period, and only 0% of the Hf and Zr that could have eight bonds keep them. An undistorted tetragonal phase would lie higher.", "In r²SCAN, the tetragonal phase relaxed to a structure nearer to the polar phase. It ended 0.10 Å rms from the pure polar phase, with 0 atoms over 0.7 Å from its sites, and 20% of the way to the Pbcn phase."]}, "run_times": ["one phase's search with PET-MAD, and its r²SCAN+rVV10 relaxations in our DFT code, 5 runs (96 atoms): 53 to 155 s each on 4 vCPUs (AMD EPYC).", "tighter r²SCAN+rVV10 relaxations of the phases in our DFT code, 6 runs (96 atoms): 43 to 66 s each on 8 vCPUs (AMD EPYC, AMD EPYC 9755).", "one phase's r²SCAN+rVV10 relaxations in our DFT code as a clamped film, with starts and steps from PET-MAD, 5 runs (96 atoms): 112 to 208 s each on 8 vCPUs (AMD EPYC, AMD EPYC 9755, Intel Xeon).", "r²SCAN+rVV10 single points in our DFT code, with a search for lower electronic states and Bader charges (96 atoms): 1,378 s on 8 vCPUs (AMD EPYC 9755).", "the phases, bands and saddle relaxed again in r²SCAN, in our DFT code, with steps from PET-MAD (96 atoms): 2,678 s on 8 vCPUs (AMD EPYC 9755).", "tighter r²SCAN relaxations of the phases in our DFT code (96 atoms): 337 s on 8 vCPUs (AMD EPYC 9755).", "r²SCAN single points in our DFT code, with a search for lower electronic states (96 atoms): 711 s on 8 vCPUs (AMD EPYC 9755).", "the phases, bands and saddle relaxed again in PBEsol, in our DFT code, with steps from PET-MAD (96 atoms): 1,125 s on 8 vCPUs (AMD EPYC 9755).", "tighter PBEsol relaxations of the phases in our DFT code (96 atoms): 141 s on 8 vCPUs (AMD EPYC 9755).", "PBEsol single points in our DFT code, with a search for lower electronic states (96 atoms): 177 s on 8 vCPUs (AMD EPYC 9755).", "the phases, bands and saddle relaxed again in LDA, in our DFT code, with steps from PET-MAD (96 atoms): 1,357 s on 8 vCPUs (AMD EPYC 9755).", "tighter LDA relaxations of the phases in our DFT code (96 atoms): 134 s on 8 vCPUs (AMD EPYC 9755).", "LDA single points in our DFT code, with a search for lower electronic states (96 atoms): 157 s on 8 vCPUs (AMD EPYC 9755).", "HSE06 single points in our DFT code, with a search for lower electronic states (96 atoms): 55 s on one H100."]}